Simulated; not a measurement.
{"formula": "LaRhF7", "space_group": "P2_1/c", "property": "band gap", "method": {"name": "HSE06, without phonons or spin–orbit coupling", "program": "dft", "known_error": "In our one test on a magnet of a 4d or 5d metal HSE06's gap was about 2 eV wider than the measured one, and in 44 magnetic insulators of 3d metals it missed by 0.7 eV on average."}, "notes": ["An atomic sphere holds only a third to three quarters of a 4d or 5d ion's spin.", "Coordinates of k are in the reciprocal axes of the conventional cell.", "The remaining notes are on the crystal's structure and ground state.", "r²SCAN can choose the wrong magnetic order, or give one to a crystal that really has none."], "caution": "The crystal's structure or ground state is in some doubt; see the notes after the results.", "values": {"band_gap_eV": 2.39, "gap_type": "direct", "valence_top_at": "zone-boundary point k = (0.5, 0.5, 0)", "conduction_bottom_at": "zone-boundary point k = (0.5, 0.5, 0)", "least_direct_gap_eV": 2.39, "sizes_of_the_largest_moments_within_atomic_spheres_μB": {"Rh": 0.61}}, "structure": {"cell": {"a": 9.253, "b": 5.559, "c": 12.476, "beta": 118.54}, "sites": [["La", "4e", 0.1912, 0.246, 0.2663], ["Rh", "4e", 0.2727, 0.7452, 0.0429], ["F", "4e", 0.0403, 0.7421, 0.9522], ["F", "4e", 0.04, 0.6075, 0.7313], ["F", "4e", 0.2585, 0.5587, 0.1696], ["F", "4e", 0.2689, 0.0299, 0.125], ["F", "4e", 0.2809, 0.0431, 0.4638], ["F", "4e", 0.29, 0.5647, 0.4185], ["F", "4e", 0.4944, 0.2335, 0.3647]], "relaxed_in": "r²SCAN", "starting_structure": "a guess, made by putting other elements into another crystal's structure, and relaxing or resizing it with learned potentials"}, "ground_state": {"method": "r²SCAN", "program": "dft", "energy_above_hull_meV_per_atom": 0, "band_gap_eV": 0.57, "magnetic_order": "antiferromagnetic"}, "notes_on_the_results": {"notes": ["The conduction bands are as low at the zone-boundary point k = (0, 0, 0.5), to within 0.01 eV.", "The remaining notes are on the crystal's structure and ground state.", "The ground state leaves out spin–orbit coupling, which is strong on Rh, and can change or remove the moments, and with them the order and any gap."]}, "run_times": {"this_property": ["HSE06 single point with band energies (36 atoms, 12 k-points, bands at 6 k-points, spin-polarised): 1.8 min on 16 vCPUs (AMD EPYC)."]}}